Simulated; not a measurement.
{"formula": "Tc2C", "space_group": "P6_3/mmc", "property": "Bader charges", "method": {"name": "r²SCAN, with Bader's analysis of the density", "program": "our DFT code", "known_error": "In our tests on over 100 crystals, our DFT code's and VASP's mean charges of an element differed by 0.01 e in the median, and by about 0.3 e at most, in perchlorates, where our DFT code's match a calculation with all the electrons."}, "notes": ["A Bader charge is not an oxidation state: in a salt it's usually smaller, and in an alloy it also counts how the atoms share the space.", "Our own script averages the atoms' charges, and gives any maximum of the density on a bond between two like atoms of a non-metal or metalloid to those atoms.", "Electrons between the atoms, as in an electride, count as an atom's unless the density has a maximum there."], "structure": {"cell": {"a": 2.83, "c": 9.746}, "sites": [["Tc", "4f", "1/3", "2/3", 0.6089], ["C", "2c", "1/3", "2/3", 0.25]], "relaxed_in": "r²SCAN", "starting_structure": "a calculated one from the Open Quantum Materials Database"}, "values": {"mean_charges_e": {"Tc": 0.52, "C": -1.04}, "mean_basin_volumes_Å3": {"Tc": 12.7, "C": 8.3}}, "ground_state": {"method": "r²SCAN", "program": "our DFT code", "energy_above_hull_meV_per_atom": 0, "magnetic_order": "none"}, "run_times": {"this_property": ["Our DFT code, r²SCAN single point with Bader charges (6 atoms, 1,445 k-points): 16 s on 4 vCPUs (Intel Xeon)."]}}